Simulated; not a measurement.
{"formula": "Sc2ZrRu3", "space_group": "P-3m1", "property": "relaxed structure and formation energy", "method": {"name": "r²SCAN", "program": "dft", "known_error": "On alloys and other crystals with few anions or none in our tests, it missed measured formation enthalpies by 0.05 eV per atom and volumes by 1.5% on average. Its competing phases and elements may have used any of our builds. Put on one zero, their energies agreed within 0.13 meV per atom in nine of ten, but about one magnetic run in fifty ended in another state."}, "notes": ["A learned potential took the relaxation's first steps, and DFT finished it. No distortion of lower symmetry was looked for, except any that an order of spins or orbitals brings, so the crystal may be unstable against one.", "The hull is built from a list of measured and predicted phases of these elements, in the same method. Most of those were relaxed by a learned potential and then loosely by DFT, which in a few left the potential's cell as it was.", "In our tests the cohesive energies of 22 transition metals missed by 0.4 eV per atom on average, and a compound carries its elements' errors in proportion.", "The states at the Fermi level are averaged over about 0.1 eV.", "A label such as Sc1 counts that element's sites, in the structure's order.", "The formation energy is relative to hcp Sc (ferromagnetic in r²SCAN, unlike the real metal; the moments lower that metal by about 40 meV per Sc atom), ω-Zr (lower in r²SCAN than its usual form) and hcp Ru."], "structure": {"cell": {"a": 4.548, "c": 11.112}, "sites": [["Sc", "1a", 0, 0, 0], ["Sc", "1b", 0, 0, 0.5], ["Sc", "2d", "1/3", "2/3", 0.1624], ["Zr", "2d", "1/3", "2/3", 0.6689], ["Ru", "2c", 0, 0, 0.2514], ["Ru", "2d", "1/3", "2/3", 0.4166], ["Ru", "2d", "1/3", "2/3", 0.9149]], "relaxed_in": "r²SCAN", "before_relaxation": {"source": "a calculated one from the Alexandria database", "space_group": "P-3m1", "cell": {"a": 4.571, "c": 11.198}, "sites": [["Sc", "1a", 0, 0, 0], ["Sc", "1b", 0, 0, 0.5], ["Sc", "2d", "1/3", "2/3", 0.1623], ["Zr", "2d", "1/3", "2/3", 0.6688], ["Ru", "2c", 0, 0, 0.2509], ["Ru", "2d", "1/3", "2/3", 0.4168], ["Ru", "2d", "1/3", "2/3", 0.915]]}}, "values": {"formation_energy_eV_per_atom": -0.661, "energy_above_hull_meV_per_atom": 1, "cohesive_energy_eV_per_atom": 6.1, "band_gap_eV": 0.0, "states_at_fermi_level_per_eV_per_atom": 0.52, "unenhanced_sommerfeld_coefficient_mJ_per_K2_per_mol_of_atoms": 1.22, "density_g_per_cm3": 8.08, "volume_Å3_per_atom": 16.59, "magnetic_order": "none", "dimensions_of_bonding": 3, "is_polar": false, "nearest_neighbours_Å": {"Zr–Ru": 2.73, "Sc–Ru": 2.75}, "neighbours": {"Sc1": "8 Ru at 2.79 Å and 6 Sc at 3.19 Å", "Sc2": "8 Ru (2 at 2.76 and 6 at 2.78 Å) and 6 Zr at 3.23 Å", "Sc3": "8 Ru at 2.75 to 2.83 Å, 3 Sc at 3.19 Å and 3 Zr at 3.23 Å", "Zr": "8 Ru at 2.73 to 2.80 Å and 6 Sc at 3.23 Å", "Ru1": "5 Sc (1 at 2.76, 1 at 2.79 and 3 at 2.81 Å), 3 Zr at 2.77 Å and 6 Ru (3 at 3.20 and 3 at 3.21 Å)", "Ru2": "4 Sc (3 at 2.78 and 1 at 2.83 Å), 4 Zr (3 at 2.79 and 1 at 2.80 Å) and 6 Ru (3 at 3.20 and 3 at 3.21 Å)", "Ru3": "1 Zr at 2.73 Å, 7 Sc (1 at 2.75, 3 at 2.76 and 3 at 2.79 Å) and 6 Ru (3 at 3.21 and 3 at 3.24 Å)"}, "lowest_mixture_of_other_formulas": [{"formula": "Sc3ZrRu4", "space_group": "R-3m", "share_of_atoms": 0.667, "formation_energy_eV_per_atom": -0.64, "structure_is_from": "Alexandria"}, {"formula": "ScZrRu2", "space_group": "Fm-3m", "share_of_atoms": 0.333, "formation_energy_eV_per_atom": -0.706, "structure_is_from": "the Materials Project"}], "energy_above_that_mixture_meV_per_atom": 1}, "notes_on_the_results": {"notes": ["The relaxed crystal is itself among the listed phases, one from Alexandria.", "No lower state came from starting with parallel or opposed spins."]}, "run_times": {"relaxation_and_ground_state": ["The learned potential PET-MAD, first guess at the structure, which DFT may not use (12 atoms): 9 s on 4 vCPUs (Intel Xeon).", "r²SCAN single point, 10 runs (12 atoms): from 11 s (243 k-points, light settings) to 72 s (243 k-points, spin-polarised, light settings) on 4 vCPUs (Intel Xeon), summing to 4.2 min.", "r²SCAN single point, 2 runs (24 atoms, 128 k-points, spin-polarised, light settings): 27 to 36 s each on 16 vCPUs (Intel Xeon).", "r²SCAN relaxation (12 atoms, 243 k-points, 5 steps): 16 s on 16 vCPUs (Intel Xeon).", "r²SCAN single point with band energies (12 atoms, 243 k-points, bands at 139 k-points): 12 s on 16 vCPUs (Intel Xeon).", "Together these used 42 vCPU-minutes."]}}